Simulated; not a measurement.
{"formula": "BaBrF", "space_group": "P4/nmm", "property": "phonon spectrum", "method": {"name": "harmonic phonons by finite displacements in r²SCAN+rVV10", "program": "The DFT code for the forces and phonopy 4.13 for the interpolation, with our own scripts for the force constants and sums", "known_error": "In our tests of r²SCAN on insulators without moments, the highest optical frequency at Γ, without any longitudinal shift, was typically 1.3% from the measured one (91 crystals) and the entropy at 298 K 1.2% (62), with nine in ten within about 6 and 4%, but one soft polar mode was 30% too low."}, "notes": ["The force constants are from frozen waves at 15 distinct wavevectors, on a superlattice that is at least 23 Å across.", "The LO–TO splitting is from Born charges and ε∞ found by perturbation theory with r²SCAN.", "The optical frequencies at Γ are without the shift of the longitudinal modes.", "The sums over the modes are given whether or not the crystal survives to each temperature, and leave out anharmonicity and thermal expansion.", "An instability between the calculated wavevectors could be missed, as could a weak one to a uniform strain.", "The Debye temperature is that of a Debye spectrum with the same mean frequency, and can lie far from the usual one, which rests on the sound waves.", "The dispersion's lines are in the reciprocal axes of the conventional cell, and run from Γ up to the wave that doubles the primitive cell. A point with * is interpolated, which is least sure for the lowest branches, and can make a real mode imaginary. At ζ = 0 the longitudinal modes have their shift for that direction.", "The remaining notes are on the crystal's structure and ground state.", "The gap of a halide in r²SCAN+rVV10 is typically 25 to 35% too narrow, by our tests."], "structure": {"origin_choice": 2, "cell": {"a": 4.497, "c": 7.394}, "sites": [["Ba", "2c", 0.25, 0.25, 0.1913], ["Br", "2c", 0.25, 0.25, 0.6506], ["F", "2a", 0.75, 0.25, 0]], "relaxed_in": "r²SCAN+rVV10", "starting_structure": "a measured one from the Crystallography Open Database"}, "values": {"has_imaginary_modes": false, "highest_frequency_cm-1": 328, "optical_frequencies_at_gamma_cm-1": [77, 77, 98, 99, 99, 107, 113, 113, 126, 207, 207, 216, 239, 239, 271], "highest_longitudinal_frequency_at_gamma_cm-1": 328, "frequencies_at_zone_boundary_cm-1": {"Z": [35, 35, 63, 63, 67, 77, 105, 105, 111, 111, 114, 149, 207, 207, 216, 239, 239, 328], "R": [57, 57, 77, 77, 81, 81, 93, 93, 116, 116, 141, 141, 223, 223, 225, 225, 254, 254], "A": [69, 69, 81, 81, 86, 86, 109, 109, 110, 110, 135, 135, 195, 195, 217, 217, 276, 276], "M": [71, 71, 80, 80, 98, 98, 99, 99, 104, 104, 136, 136, 195, 195, 217, 217, 283, 283], "X": [73, 73, 76, 76, 86, 86, 94, 94, 104, 104, 138, 138, 223, 223, 224, 224, 258, 258]}, "dispersion_cm-1": {"(ζ, 0, 0)": {"ζ = 0": [0, 0, 0, 77, 77, 98, 99, 107, 113, 113, 118, 126, 207, 216, 239, 239, 271, 278], "ζ = 1/8*": [19, 21, 34, 78, 81, 99, 100, 101, 111, 114, 119, 126, 208, 216, 238, 238, 268, 276], "ζ = 1/4": [39, 42, 65, 81, 83, 92, 98, 105, 108, 112, 118, 131, 212, 217, 235, 235, 262, 271], "ζ = 3/8*": [57, 60, 82, 83, 83, 88, 96, 96, 100, 109, 131, 137, 217, 219, 230, 231, 257, 264], "ζ = 1/2": [73, 73, 76, 76, 86, 86, 94, 94, 104, 104, 138, 138, 223, 223, 224, 224, 258, 258]}, "(ζ, ζ, 0)": {"ζ = 0": [0, 0, 0, 77, 77, 98, 99, 107, 113, 113, 118, 126, 207, 216, 239, 239, 271, 278], "ζ = 1/8*": [27, 27, 49, 81, 83, 98, 99, 101, 109, 115, 117, 128, 206, 216, 234, 239, 267, 277], "ζ = 1/4": [50, 52, 80, 82, 93, 95, 98, 99, 106, 108, 122, 131, 202, 216, 219, 234, 266, 279], "ζ = 3/8*": [66, 69, 79, 80, 93, 94, 98, 102, 106, 111, 132, 132, 198, 203, 217, 222, 276, 282], "ζ = 1/2": [71, 71, 80, 80, 98, 98, 99, 99, 104, 104, 136, 136, 195, 195, 217, 217, 283, 283]}, "(0, 0, ζ)": {"ζ = 0": [0, 0, 0, 77, 77, 99, 99, 107, 113, 113, 126, 134, 207, 207, 216, 239, 239, 328], "ζ = 1/8*": [12, 12, 18, 75, 75, 100, 100, 106, 113, 113, 120, 139, 207, 207, 216, 239, 239, 328], "ζ = 1/4*": [22, 22, 37, 70, 70, 99, 102, 102, 112, 112, 115, 145, 207, 207, 217, 239, 239, 328], "ζ = 3/8*": [31, 31, 54, 65, 65, 88, 104, 104, 111, 111, 114, 148, 207, 207, 217, 239, 239, 328], "ζ = 1/2": [35, 35, 63, 63, 67, 77, 105, 105, 111, 111, 114, 149, 207, 207, 216, 239, 239, 328]}}, "density_of_states": {"bin_width_cm-1": 20, "percent_of_modes": [0, 2, 6, 12, 20, 17, 10, 0, 0, 1, 12, 9, 3, 7, 1, 0, 0]}, "mean_frequency_cm-1": 140, "mean_frequency_by_element_cm-1": {"Ba": 100, "Br": 95, "F": 227}, "debye_temperature_of_the_mean_frequency_K": 269, "widest_gap_cm-1": 46, "branch_groups": [{"branches": 12, "range_cm-1": [0, 149], "kinetic_energy_percent": {"Br": 49, "Ba": 48}}, {"branches": 6, "range_cm-1": [195, 328], "kinetic_energy_percent": {"F": 95}}], "zero_point_energy_meV_per_atom": 26.1, "vibrational_free_energy_meV_per_atom": {"50 K": 25, "100 K": 20, "200 K": -4, "298 K": -39, "600 K": -189, "1000 K": -448}, "vibrational_entropy_J_per_K_mol_atoms": {"50 K": 5.5, "100 K": 15.2, "200 K": 29.4, "298 K": 38.6, "600 K": 55.6, "1000 K": 68.3}, "isochoric_heat_capacity_J_per_K_mol_atoms": {"50 K": 10.0, "100 K": 17.7, "200 K": 22.6, "298 K": 23.8, "600 K": 24.6, "1000 K": 24.8}, "isochoric_specific_heat_at_298_K_J_per_g_K": 0.302, "mean_on_site_force_constant_N_per_m": {"Ba": 95, "Br": 46, "F": 60}, "rms_displacement_along_one_axis_at_298_K_Å": {"Ba": 0.1, "Br": 0.118, "F": 0.115}, "rms_displacement_along_one_axis_at_0_K_Å": {"Ba": 0.038, "Br": 0.049, "F": 0.066}, "rms_displacement_by_axis_at_298_K_Å": {"Ba": {"c": 0.109, "perpendicular to c": 0.095}, "Br": {"c": 0.12, "perpendicular to c": 0.117}, "F": {"c": 0.117, "perpendicular to c": 0.113}}}, "ground_state": {"method": "r²SCAN+rVV10", "program": "dft", "energy_above_hull_meV_per_atom": 0, "magnetic_order": "none"}, "notes_on_the_results": {"notes": ["The zone's boundary is listed only where a wave doubles the cell. The softest mode there has 71% of its kinetic energy on Ba and 20% on Br, and moves the atoms mostly perpendicular to c."]}, "run_times": {"this_property": ["r²SCAN+rVV10 single point, 20 runs: from 7 s (6 atoms, 64 k-points) to 22 s (12 atoms, 32 k-points) on 4 vCPUs (AMD EPYC), summing to 5.5 min.", "r²SCAN+rVV10 single point, 39 runs: from 10 s (24 atoms, 16 k-points) to 46 s (48 atoms, 8 k-points) on 16 vCPUs, summing to 12 min.", "r²SCAN DFPT permittivity and Born charges with their ground state (6 atoms, 75 k-points, further k-points of its own for the field's response): 16 s on 4 vCPUs (AMD EPYC).", "phonopy, phonon spectrum and thermal properties from given force constants (6 atoms): 2 s on 4 vCPUs (AMD EPYC).", "phonopy, phonon density of states from given force constants (6 atoms): 3 s on 4 vCPUs (AMD EPYC).", "phonopy, phonon dispersion from given force constants (6 atoms): 2 s on 4 vCPUs (AMD EPYC).", "Together these used 3.6 vCPU-hours."]}}